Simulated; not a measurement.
{"formula": "Pd6AuSn2", "space_group": "C2/m", "property": "plasma frequency and Fermi velocity", "method": {"name": "r²SCAN", "program": "The DFT code and BoltzTraP2 26.3.1", "known_error": "In our tests on 28 metals, its plasma frequencies missed the measured ones by 13% in the median and were mostly too high, most of all in the magnets Fe and FeSn, at 1.7 and 2.6 times the measured."}, "notes": ["BoltzTraP2 interpolated the bands from 2835 irreducible k-points. The sums over the Fermi surface are at 300 K, without spin–orbit coupling. The plasma frequency is Drude's, unscreened. All electrons are taken to have one mean free path λ, which isn't calculated. Correlations that make electrons heavier are left out."], "structure": {"cell": {"a": 7.615, "b": 4.635, "c": 8.349, "beta": 94.33}, "sites": [["Pd", "4i", 0.0011, 0, 0.3292], ["Pd", "4i", 0.3305, 0, 0.5529], ["Pd", "4i", 0.3331, 0, 0.8922], ["Au", "2a", 0, 0, 0], ["Sn", "4i", 0.3383, 0, 0.2365]], "relaxed_in": "r²SCAN", "starting_structure": "a calculated one from the Alexandria database"}, "values": {"plasma_frequency_eV": 5.93, "rms_fermi_velocity_1e5_m_per_s": 8.07, "resistivity_times_mean_free_path_1e-16_ohm_m2": 11.6, "lowest_plasma_frequency_eV": 4.57, "highest_plasma_frequency_eV": 6.75, "resistivity_times_mean_free_path_along_best_axis_1e-16_ohm_m2": 9.17, "resistivity_times_mean_free_path_along_worst_axis_1e-16_ohm_m2": 18.8}, "ground_state": {"method": "r²SCAN", "program": "dft", "energy_above_hull_meV_per_atom": 58, "magnetic_order": "none"}, "notes_on_the_results": {"notes": ["The plasma frequency is 6.75 eV along b, 6.25 at 7° from a and 4.57 at 7° from the normal to the ab plane, with a root mean square of 5.93. On their own k-mesh, these sums have 0.34 states per eV and atom at the Fermi level.", "The resistivity times λ is 9.17 × 10⁻¹⁶ Ω m² along b, 10.5 at 6° from a and 18.8 at 6° from the normal to the ab plane, with a harmonic mean of 11.6."]}, "run_times": {"this_property": ["r²SCAN single point with band energies, 9 runs (9 atoms, 300 k-points): from 7 s (bands at 139 k-points) to 31 s (bands at 320 k-points) on 16 vCPUs, summing to 2.9 min.", "BoltzTraP2, band interpolation and Boltzmann transport, 4 runs (9 atoms): from 11 s (5 bands, 139 irreducible k-points) to 42 s (6 bands, 2,835 irreducible k-points) on 4 vCPUs (Intel Xeon), summing to 77 s.", "Together these used 51 vCPU-minutes."]}}